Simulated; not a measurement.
{"formula": "Na3SbTe3", "space_group": "P2_13", "property": "Mössbauer parameters", "of": {"nucleus": "121Sb"}, "method": {"name": "r²SCAN+rVV10", "program": "dft", "known_error": "In our tests its isomer shifts missed 16 measured ones by 0.5 mm/s on average, and its quadrupole couplings missed 83 measured ones of various elements, three of them Sb's, by 10% in the median."}, "notes": ["The parameters are for atoms at rest. Velocities are for the γ ray of 37.13 keV. The coupling is eQVzz, for the ground level's tabulated quadrupole moment Q of −543 mb (Stone, IAEA, INDC(NDS)-0833, 2021).", "The isomer shift is against InSb, from the density at the nucleus by a straight line that is fitted to the measured shifts of 16 sites. In our tests that line put InSb itself at +0.47 mm/s, and not at zero. How well it ranks similar crystals hasn't been tested.", "Spin–orbit coupling is left out, which can move the gradients at and beside Sb and Te. In our tests it moved some heavy elements' by next to nothing, and Bi's in Bi₂Se₃ by over half.", "The remaining notes are on the crystal's structure and ground state.", "The gap in r²SCAN+rVV10 is typically 20 to 30% too narrow, by our tests.", "With spin–orbit coupling a gap in r²SCAN+rVV10 is usually too narrow, so it needn't be nearer the real one than the gap without."], "caution": "The crystal's structure or ground state is in some doubt; see the notes after the results.", "values": {"sites": {"Sb": {"isomer_shift_mm_per_s": -3.99, "quadrupole_coupling_mm_per_s": 6.19, "Vzz_1e21_V_per_m2": -14.1, "asymmetry": 0, "Vzz_axis": "along ⟨111⟩"}}}, "structure": {"cell": {"a": 9.531}, "sites": [["Na", "4a", 0.068, 0.068, 0.068], ["Na", "4a", 0.5781, 0.5781, 0.5781], ["Na", "4a", 0.8376, 0.8376, 0.8376], ["Sb", "4a", 0.288, 0.288, 0.288], ["Te", "12b", 0.0079, 0.2468, 0.3695]], "relaxed_in": "r²SCAN+rVV10", "starting_structure": "a calculated one from the Materials Project"}, "ground_state": {"method": "r²SCAN+rVV10", "program": "dft", "energy_above_hull_meV_per_atom": 9, "magnetic_order": "none"}, "notes_on_the_results": {"notes": ["By Löwdin's projections, Sb's valence shell holds 1.83 s and 2.86 p electrons, of which the p orbital along the axis of Vzz holds 1.09 electrons, and the two across it 0.89 each on average. These counts move charge from anions to cations, so they compare only between sites with like neighbours, and to about 0.03 electron. In our tests such counts followed large changes of a gradient, but not always those of about 10%. In a few test crystals an s electron was worth about −19 mm/s of shift, and a p electron +1.", "The remaining notes are on the crystal's structure and ground state.", "The ground state's band edges weren't searched for again with spin–orbit coupling, so its gap with that may be too wide."]}, "run_times": {"this_property": ["r²SCAN+rVV10 single point with electric field gradients (28 atoms, 54 k-points): 22 s on 16 vCPUs (AMD EPYC).", "r²SCAN+rVV10 single point (28 atoms, 54 k-points): 26 s on 16 vCPUs (AMD EPYC).", "Together these used 13 vCPU-minutes."]}}